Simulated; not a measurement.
{"formula": "Mg2PtAu", "space_group": "P4/mmm", "property": "electric field gradients and quadrupole couplings", "method": {"name": "r²SCAN", "program": "dft", "known_error": "These runs use's own PAW data, which differ from the ground state's."}, "notes": ["The gradients are for atoms at rest. Vzz is the tensor's principal value of largest size. A coupling is the size of eQVzz/h, for the isotope's tabulated quadrupole moment Q (Stone, IAEA, INDC(NDS)-0833, 2021).", "Spin–orbit coupling is left out, which can move the gradients at and beside Pt and Au. In our tests it moved some heavy elements' by next to nothing, and Bi's in Bi₂Se₃ by over half.", "We haven't compared a gradient at Pt with measurement, so the known error doesn't cover it."], "caution": "Some of these results are doubtful; see the notes after them.", "structure": {"cell": {"a": 4.64, "c": 3.055}, "sites": [["Mg", "2e", 0, 0.5, 0.5], ["Pt", "1a", 0, 0, 0], ["Au", "1c", 0.5, 0.5, 0]], "relaxed_in": "r²SCAN", "starting_structure": "a calculated one from the Alexandria database"}, "values": {"sites": {"Mg": {"Vzz_1e21_V_per_m2": -0.79, "asymmetry": 0.59, "isotope": "25Mg", "quadrupole_coupling_size_MHz": 3.79, "highest_NQR_line_MHz": 1.07}, "Pt": {"Vzz_1e21_V_per_m2": -12.7, "asymmetry": 0.0}, "Au": {"Vzz_1e21_V_per_m2": 1.76, "asymmetry": 0.0, "Vzz_axis": "along c (towards a neighbouring Au)", "isotope": "197Au", "quadrupole_coupling_size_MHz": 23.3, "highest_NQR_line_MHz": 11.7}}}, "ground_state": {"method": "r²SCAN", "program": "dft", "energy_above_hull_meV_per_atom": 20, "magnetic_order": "none"}, "notes_on_the_results": {"notes": ["At Au, a coarser mesh of k-points changes the gradient by 9%.", "By Löwdin's projections in the DFT code, Au's d orbitals hold 9.83 electrons, and dxy + dx²−y² − (dxz + dyz)/2 − dz² is +0.01, with z along the axis of Vzz. These counts move charge from anions to cations, so they compare only between sites with like neighbours, and to about 0.03 electron. A positive imbalance makes Vzz more positive, but uneven p orbitals, which aren't counted, often outweigh it.", "The gradient at Pt is what is left of large parts that cancel.", "The gradient at Au is less sure than the known error says. Those of linear gold(I) were 11 to 38% too small, and those of square-planar gold(III) up to 1.9 mm/s off, most of all where the measured one is near zero.", "At Mg and Pt, a coarser mesh of k-points may change the gradient by up to a quarter, or by 0.04 × 10²¹ V/m² where it is small.", "The remaining notes are on the crystal's structure and ground state.", "The crystal's relaxation began in space group Pmm2 with 4 atoms in the primitive cell, and ended within 0.03 Å of the higher symmetry of space group P4/mmm.", "Another structure of this formula, one from Alexandria in space group P4/mmm too but with its atoms arranged differently, lies 8 meV per atom below the crystal."]}, "run_times": {"this_property": ["r²SCAN single point with electric field gradients (4 atoms, 15,028 k-points): 2.8 min on 4 vCPUs (Intel Xeon).", "r²SCAN single point with electric field gradients on a coarser k-mesh as a check (4 atoms, 5,928 k-points): 74 s on 4 vCPUs (Intel Xeon).", "r²SCAN single point (4 atoms, 3,000 k-points): 50 s on 4 vCPUs (Intel Xeon).", "Together these used 20 vCPU-minutes."]}}